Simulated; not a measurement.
{"formula": "Sr3Cu2Ga4", "space_group": "C2/m", "property": "plasma frequency and Fermi velocity", "method": {"name": "r²SCAN", "program": "The DFT code and BoltzTraP2 26.3.1", "known_error": "In our tests on 28 metals, its plasma frequencies missed the measured ones by 13% in the median and were mostly too high, most of all in the magnets Fe and FeSn, at 1.7 and 2.6 times the measured."}, "notes": ["BoltzTraP2 interpolated the bands from 2023 irreducible k-points. The sums over the Fermi surface are at 300 K, without spin–orbit coupling. The plasma frequency is Drude's, unscreened. All electrons are taken to have one mean free path λ, which isn't calculated. Correlations that make electrons heavier are left out.", "These are the figures of the magnetic order that is given, and can change much with that order."], "caution": "The crystal's structure or ground state is in some doubt; see the notes after the results.", "values": {"plasma_frequency_eV": 3.85, "rms_fermi_velocity_1e5_m_per_s": 5.76, "resistivity_times_mean_free_path_1e-16_ohm_m2": 21.3, "lowest_plasma_frequency_eV": 1.98, "highest_plasma_frequency_eV": 4.81, "resistivity_times_mean_free_path_along_best_axis_1e-16_ohm_m2": 14.2, "resistivity_times_mean_free_path_along_worst_axis_1e-16_ohm_m2": 58.8}, "structure": {"cell": {"a": 11.779, "b": 4.293, "c": 8.832, "beta": 99.16}, "sites": [["Sr", "2a", 0, 0, 0], ["Sr", "4i", 0.3307, 0, 0.3341], ["Cu", "4i", 0.3888, 0, 0.7225], ["Ga", "4i", 0.0557, 0, 0.3875], ["Ga", "4i", 0.2787, 0, 0.9413]], "relaxed_in": "r²SCAN", "starting_structure": "a calculated one from the Alexandria database"}, "ground_state": {"method": "r²SCAN", "program": "dft", "energy_above_hull_meV_per_atom": 51, "magnetic_order": "antiferromagnetic"}, "notes_on_the_results": {"notes": ["The plasma frequency is 4.81 eV along b, 4.17 at 9° from [10−1] and 1.98 at 7° from [101], with a root mean square of 3.85. On their own k-mesh, these sums have 0.42 states per eV and atom at the Fermi level.", "The resistivity times λ is 14.2 × 10⁻¹⁶ Ω m² along b, 18.7 at 5° from [10−1] and 58.8 at 11° from [101], with a harmonic mean of 21.3.", "The remaining notes are on the crystal's structure and ground state.", "Only some starts reach its moments, and DFT often gives such a metal moments that the real one lacks, so this one's may not be real."]}, "run_times": {"this_property": ["r²SCAN single point with band energies, 9 runs (9 atoms, 450 k-points, spin-polarised): from 37 s (bands at 112 k-points) to 1.7 min (bands at 320 k-points) on 16 vCPUs (AMD EPYC), summing to 12 min.", "BoltzTraP2, band interpolation and Boltzmann transport, 4 runs (9 atoms, 14 bands): from 5 s (112 irreducible k-points) to 33 s (2,023 irreducible k-points) on 4 vCPUs (AMD EPYC), summing to 57 s.", "Together these used 3.2 vCPU-hours."]}}